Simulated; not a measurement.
{"formula": "LaCoGe", "space_group": "P4/nmm", "property": "magnetic moments under pressure", "method": {"name": "r²SCAN, from cells of slightly less and more volume with the shape and atoms relaxed, at 0 K", "program": "dft", "known_error": "In our tests of r²SCAN on three strongly magnetic metals, the net moment's fall with pressure was within 12% of the measured one in two of them, but three times too small in YFe₂, and in 29 crystals whose d ln m/d ln V was 1 or more, another meta-GGA found no magnetic order in half, and typically differed by a factor of two in the rest."}, "notes": ["The remaining notes are on the crystal's structure and ground state.", "r²SCAN puts the magnetic metals Cr, Fe and Co too low in energy beside many of their compounds, so one that has been made can seem unstable, most of all where that element is among its competing phases.", "r²SCAN can give a metal moments that are too large, or that the real one lacks, and can choose the wrong order."], "caution": "The crystal's structure or ground state is in some doubt; see the notes after the results.", "values": {"log_moment_slope_with_log_volume": 1.14, "hydrostatic_bulk_modulus_GPa": 61.4}, "structure": {"origin_choice": 2, "cell": {"a": 4.319, "c": 6.807}, "sites": [["La", "2c", 0.25, 0.25, 0.3036], ["Co", "2a", 0.75, 0.25, 0], ["Ge", "2c", 0.25, 0.25, 0.8192]], "relaxed_in": "r²SCAN", "starting_structure": "a measured one from the Crystallography Open Database"}, "ground_state": {"method": "r²SCAN", "program": "dft", "energy_above_hull_meV_per_atom": 37, "magnetic_order": "antiferromagnetic"}, "notes_on_the_results": {"notes": ["With 2% less and more volume (steps of 0.02 in ln V), and the shape and atoms relaxed, in the same magnetic order, the pressure changes by +1.29 and −1.16 GPa, which is a bulk modulus of 61.4 GPa. Each 1% of volume changes a by 0.29% and c by 0.41%.", "The integral of the spin density's size, which is 0.62 μB per atom, changes by −2.41% when squeezed and by +2.15% when stretched, so d ln m/d ln V is 1.14.", "The remaining notes are on the crystal's structure and ground state.", "In its magnetic order, a distortion shifts atoms by up to 0.05 Å, which is averaged out in the structure that is given."]}, "run_times": {"this_property": ["r²SCAN relaxation in a fixed cell, 9 runs (24 atoms, 192 k-points, spin-polarised): from 75 s (2 steps) to 2.2 min (4 steps) on 16 vCPUs (AMD EPYC), summing to 16 min."]}}